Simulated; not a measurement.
{"formula": "CuNiFe4O8", "space_group": "C2/m", "property": "relaxed structure and formation energy", "method": {"name": "r²SCAN+U (U = 2.4 eV on Ni and 2.5 eV on Fe)", "program": "dft", "known_error": "On oxides and halides with a U in our tests, it missed measured formation enthalpies by 0.03 eV per atom and volumes by 1% on average. Its competing phases and elements may have used one too. Put on one zero, their energies agreed within 0.13 meV per atom in nine of ten, but about one magnetic run in fifty ended in another state."}, "notes": ["A learned potential took the relaxation's first steps, and DFT finished it. No distortion of lower symmetry was looked for, except any that an order of spins or orbitals brings, so the crystal may be unstable against one.", "The hull is built from a list of measured and predicted phases of these elements, in the same method. Most of those were relaxed by a learned potential and then loosely by DFT, which in a few left the potential's cell as it was.", "The energies of the metals with a U, and of O₂, F₂ and Cl₂, each have a shift that is fitted to measured formation enthalpies.", "A label such as Fe1 counts that element's sites, in the structure's order.", "The formation energy is relative to fcc Cu, Ni's fitted energy, Fe's fitted energy and O₂'s fitted energy.", "Our list of phases has no other structure of this formula, so none was compared.", "The relaxed crystal is itself among the listed phases, one from the Materials Project.", "r²SCAN binds monovalent Cu in oxides too weakly against divalent Cu and the metal, by about 0.1 eV for each Cu atom in our test against measurement. So it makes Cu₂O unstable against CuO and Cu, though the real one is stable.", "r²SCAN+U can choose the wrong magnetic order, or give one to a crystal that really has none."], "caution": "Some of these results are doubtful; see the notes after them.", "structure": {"cell": {"a": 10.383, "b": 5.872, "c": 5.84, "beta": 124.52}, "sites": [["Cu", "2a", 0, 0, 0], ["Ni", "2c", 0, 0, 0.5], ["Fe", "4e", 0.25, 0.25, 0], ["Fe", "4i", 0.3843, 0, 0.6388], ["O", "4i", 0.2452, 0, 0.7548], ["O", "4i", 0.2695, 0, 0.2504], ["O", "8j", 0.0119, 0.2356, 0.7718]], "relaxed_in": "r²SCAN+U (U = 2.4 eV on Ni and 2.5 eV on Fe)", "before_relaxation": {"source": "a calculated one from the Materials Project", "space_group": "C2/m", "cell": {"a": 10.485, "b": 5.962, "c": 5.913, "beta": 124.12}, "sites": [["Cu", "2a", 0, 0, 0], ["Ni", "2c", 0, 0, 0.5], ["Fe", "4e", 0.25, 0.25, 0], ["Fe", "4i", 0.384, 0, 0.6355], ["O", "4i", 0.2455, 0, 0.7593], ["O", "4i", 0.2616, 0, 0.2449], ["O", "8j", 0.0124, 0.2357, 0.7715]]}}, "values": {"formation_energy_eV_per_atom": -1.508, "energy_above_hull_meV_per_atom": 20, "band_gap_eV": 0.85, "gap_is_direct": false, "least_direct_gap_eV": 0.95, "density_g_per_cm3": 5.36, "volume_Å3_per_atom": 10.48, "magnetic_order": "ferrimagnetic", "kind_of_order_is_decided_in_this_method": true, "net_moment_μB_per_formula_unit": 3.0, "dimensions_of_bonding": 3, "is_polar": false, "nearest_neighbours_Å": {"Fe–O": 1.87, "Cu–O": 1.97, "Ni–O": 2.06}, "neighbours": {"Cu": "6 O (4 at 1.97 and 2 at 2.31 Å) [CuO₆ octahedron, uneven bonds, angles 85 to 95°]", "Ni": "6 O (4 at 2.06 and 2 at 2.10 Å) [NiO₆ octahedron, angles 85 to 95°]", "Fe1": "6 O (2 at 2.00, 2 at 2.03 and 2 at 2.04 Å) [FeO₆ octahedron, angles 86 to 94°]", "Fe2": "4 O (1 at 1.87, 2 at 1.90 and 1 at 1.91 Å) [FeO₄ tetrahedron]", "O1": "3 Fe (1 at 1.91 and 2 at 2.03 Å) and 1 Ni at 2.10 Å", "O2": "3 Fe (1 at 1.87 and 2 at 2.00 Å) and 1 Cu at 2.31 Å", "O3": "2 Fe at 1.90 and 2.04 Å, 1 Cu at 1.97 Å and 1 Ni at 2.06 Å"}, "shortest_distances_of_other_pairs_Å": {"Cu–Ni": 2.92, "Fe–Fe": 2.94, "Ni–Fe": 2.97, "Cu–Fe": 2.98}, "lowest_mixture_of_other_formulas": [{"formula": "NiFe2O4", "space_group": "Imma", "share_of_atoms": 0.5, "formation_energy_eV_per_atom": -1.598, "structure_is_from": "the Materials Project"}, {"formula": "Fe2O3", "space_group": "R-3c", "share_of_atoms": 0.357, "formation_energy_eV_per_atom": -1.703, "structure_is_from": "the Materials Project"}, {"formula": "CuO", "space_group": "C2/c", "share_of_atoms": 0.143, "formation_energy_eV_per_atom": -0.845, "structure_is_from": "the Materials Project"}], "energy_above_that_mixture_meV_per_atom": 20}, "measured": ["Measured on Cu0.5Ni0.5Fe2O4 (alloy, spinel, Fd-3m): density 5.36 g/cm³ (ceramic, 298 K, X-ray density, X-ray diffraction)."], "notes_on_the_results": {"notes": ["Through its 6 O, Cu shares edges with 2 Ni and 4 Fe, and corners with 6 Fe. Through its 6 O, Ni shares edges with 2 Cu and 4 Fe, and corners with 6 Fe. Through its 6 O, Fe1 shares edges with 2 Cu, 2 Ni and 2 Fe, and corners with 6 Fe (Fe–O–Fe 122 to 128°). Through its 4 O, Fe2 shares corners with 3 Cu, 3 Ni and 6 Fe (Fe–O–Fe 122 to 128°).", "Occupations of the d shells' natural orbitals, out of 1 for each spin, with U = 2.5 eV on Fe and 2.4 eV on Ni: Ni, majority 1.00 × 3, 0.99 × 2 and minority 1.00, 0.99 × 2, 0.16 × 2; Fe1, majority 1.00 × 3, 0.99 × 2 and minority 0.28, 0.27, 0.10, 0.08 × 2; Fe2, majority 0.99 × 5 and minority 0.22, 0.21 × 2, 0.14, 0.13.", "The band gap is indirect, from Γ to the zone-boundary point k = (0, 0, 0.5). Both edges of the gap belong to the minority spin. The least direct gap within one spin lies at Γ. Here k is in the reciprocal axes of the conventional cell.", "The crystal has moments on Cu, which has no U, and in our tests on such compounds the gap in r²SCAN+U was typically a third of HSE06's."]}, "run_times": {"relaxation_and_ground_state": ["The learned potential PET-OMat, first guess at the structure, which DFT may not use (14 atoms): 14 s on 4 vCPUs (AMD EPYC).", "r²SCAN+U single point, 15 runs (14 atoms): from 13 s (5×5×5 k-mesh, light settings) to 35 s (5×5×5 k-mesh, spin-polarised, light settings) on 4 vCPUs (AMD EPYC), summing to 5.5 min.", "r²SCAN+U single point, 23 runs (spin-polarised): from 11 s (14 atoms, 5×5×5 k-mesh, light settings) to 41 s (28 atoms, 64 k-points, light settings) on 16 vCPUs, summing to 9.0 min.", "r²SCAN+U relaxation, 2 runs (14 atoms, 5×5×5 k-mesh, spin-polarised): 15 s (6 steps) and 20 s (7 steps) on 16 vCPUs (AMD EPYC).", "r²SCAN+U single point (14 atoms, 4×4×4 k-mesh, spin-polarised): 4.2 min on 4 vCPUs (AMD EPYC).", "r²SCAN+U single point with band energies, 2 runs (14 atoms, 300 k-points, spin-polarised): 31 s (bands at 241 k-points) and 51 s (bands at 21 k-points) on 16 vCPUs (AMD EPYC).", "Together these used 3.6 vCPU-hours."]}}